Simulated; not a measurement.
{"formula": "Zn2InGa3", "space_group": "C2/m", "property": "optical response and colour of a metal", "method": {"name": "r²SCAN", "program": "dft", "known_error": "In our tests on 21 metals, its reflectance near 633 nm missed the measured one by 4 percentage points in the median, but by 19 to 28 in copper, TiN and AuAl₂, and in an earlier test by 38 in VN."}, "notes": ["The spectrum is that of independent particles, without local fields or spin–orbit coupling. The free electrons' damping isn't calculated, but taken as 0.1 eV. The transitions between bands are smeared by 0.1 eV, and their lifetimes, which would smooth peaks and dips, are left out.", "A reflectance is a flat surface's at normal incidence, and the colour is that of its mirror reflection in daylight. They and ε are means over polarisations. The film is free-standing and has that mean ε, and the sunlight is AM1.5G. The sphere is far smaller than the wavelength, and a value for a range is a mean over photon energy.", "The lowest plasmon is taken as the first energy at which ε₁ rises through zero with an ε₂ under 2, or under 5 if that zero is sharp. The strongest peak of energy loss can lie far higher. Over 8 eV ε₁ often grazes zero, so the plasmon can be many eV wide, and another zero could have counted. Its energy hasn't been tested against measurement."], "caution": "The crystal's structure or ground state is in some doubt; see the notes after the results.", "values": {"unscreened_plasma_energy_of_free_electrons_eV": 5.62, "least_unscreened_plasma_energy_over_polarisations_eV": 4.95, "polarisation_of_plasmon_and_onset": "in the direction in which the crystal conducts best", "lowest_plasmon_eV": 12.56, "interband_onset_eV": null, "reflectance_percent": {"450 nm": 78, "550 nm": 79, "633 nm": 78, "650 nm": 77}, "permittivity_at_633_nm": {"ε1": -29, "ε2": 38}, "interband_ε2": {"0.5 eV": 123, "0.75 eV": 89, "1 eV": 77, "1.25 eV": 65, "1.5 eV": 54, "2 eV": 35, "3 eV": 13, "5 eV": 2.7}, "plasmonic_quality_−ε1/ε2_at_633_nm": 0.77, "colour_CIELAB": {"L*": 91, "a*": 0, "b*": 1, "C*": 1}, "sunlight_absorbed_by_an_opaque_piece_percent": 22, "daylight_through_a_10_nm_film_percent": 11, "width_of_hyperbolic_range_eV": 0.0, "absorption_of_a_small_sphere_in_water_um2_per_um3": {"400 to 700 nm": 7.0, "700 to 1350 nm": 2.1}, "mean_interband_ε2_from_800_to_2500_nm": 78}, "structure": {"cell": {"a": 13.114, "b": 4.201, "c": 9.239, "beta": 112.1}, "sites": [["Zn", "4i", -0.0056, 0, 0.3635], ["Zn", "4i", 0.357, 0, 0.9242], ["In", "4i", 0.3616, 0, 0.4397], ["Ga", "4i", 0.1478, 0, 0.2391], ["Ga", "4i", 0.1617, 0, 0.9227], ["Ga", "4i", 0.502, 0, 0.2077]], "relaxed_in": "r²SCAN", "starting_structure": "a calculated one from the Alexandria database"}, "ground_state": {"method": "r²SCAN", "program": "dft", "energy_above_hull_meV_per_atom": 62, "magnetic_order": "none"}, "notes_on_the_results": {"notes": ["The free electrons' plasma energy is 5.62 eV (6.3 along b, 5.5 at 42° from c and 4.9 at 20° from a). The plasmon is given for light polarised in the direction in which the crystal conducts best. With the transitions between bands, the lowest plasmon lies at 12.56 eV, where that polarisation's ε₁ rises through zero and ε₂, with the free electrons' part, is 0.28.", "For light polarised in the direction in which the crystal conducts best, the ε₂ of the transitions between bands is already over 1 at 0.3 eV, the lowest energy that is looked at, so no onset is given. A clear window, in which it stays under 1 just above the plasmon, is looked for only where the plasmon lies under 5 eV.", "The absorption of a small sphere of it in water has no strong, clear peak between 0.5 and 5 eV, but rises to 74 μm² per μm³ by 5 eV. The sphere's plasmon needs ε₁ near −3.5 and a small ε₂.", "The remaining notes are on the crystal's structure and ground state.", "The crystal's relaxation moved far from the starting structure."]}, "run_times": {"this_property": ["r²SCAN single point with independent-particle optics (12 atoms, 240 k-points, 120-point k-mesh for the optics, 146 bands, k·p interpolation between the k-points): 66 s on 16 vCPUs (AMD EPYC)."]}}